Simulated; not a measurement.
{"material": "amorphous Ta₀.₉Sr₀.₁O₂.₃₅ on Si", "family": "amorphous insulators on silicon, germanium and other cubic channels", "design": {"channel": "Si", "host": "Ta", "guest": "Sr", "share": 0.1, "nitrogen": 0}, "what": "one periodic stack of amorphous Ta₀.₉Sr₀.₁O₂.₃₅ and Si(001), with two interfaces", "formula": "Sr3Ta28O89Si88", "method": "A stack is periodic, with two abrupt interfaces on Si(001), and has no native oxide, interlayer, hydrogen or fixed charge. The insulator has just enough extra anions to take the electrons of the faces' cut bonds. The insulator was melted and quenched between the faces by the learned potential PET-MAD, with every mass set to 25 u, under restraints that keep the channel whole, its back bonds free of anions, the anions apart and the film unpolarised. Then r²SCAN relaxed it for up to about eight steps at one k-point, with the channel's inner planes held, and lined up the two sides by the potentials at their atoms. The insulator's edges are medians over 6 cells of the glass alone, which PET-MAD quenched and r²SCAN relaxed. They are from PBE0 with 1/ε∞ of exact exchange, in one snapshot of PET-MAD's zero-point and 300 K vibrations. The channel's edges are HSE06's at r²SCAN's lattice, with the valence edge raised as spin–orbit coupling raises r²SCAN's. The code is our DFT code, but for the channel's lattice and spin–orbit shift and the glass's ε∞, which are VASP's.", "check_against_measurements": {"summary": "This method failed its check, against internal photoemission from one group on 12 channels and photoemission from seven groups on silicon. Between channels, a change in the insulator's conduction edge over the channel's valence edge was 0.68 eV off (root mean square), where 0.5 was allowed and predicting no change gives 0.70. A change of insulator was 0.69 eV off for electrons, against 0.64, and 0.87 for holes, against 0.92. Without silica, both were about twice as far off as predicting no change. Against internal photoemission, the conduction edges of insulators other than silica lay 0.5 eV too low on silicon, on average, and 0.5 eV too high on germanium. Barriers for holes were 0.7 eV too high on average, and Al₂O₃'s and HfO₂'s on silicon 0.9 to 2.3 eV too high. Nine of the alloy channels weren't compared, SiGe among them. The channel's gap, which the barrier for electrons subtracts, is unchecked, as are the density, the permittivity and the bonds.", "properties": {}}, "caveats": ["The potential feels no long-range field, and it sets where the ions near the interface end up, and so the interface's dipole. Melting eight pairs again in r²SCAN moved their mean barriers by up to 0.7 eV, and the standard errors leave that out.", "A stack has a gap if r²SCAN gives it over 0.3 eV at its one k-point. The others are averaged in, and the mean is unsound if they are the majority.", "By our own rule, a cell is partly crystallised if its cations' strongest Bragg peak is over half a perfect crystal's. Glassy ones have 0.15 to 0.4 of it, and some lie between.", "The hybrid's gaps of these glasses can miss those of real films by about 2 eV either way. Silica's is 9.9 eV against a measured 8.9 (Afanas'ev and Stesmans, 2000)."], "against_photoemission": "This very pair wasn't compared. In the check's Ta₂O₅ on Si, the barrier for holes is 0.53 eV above one group's measured value. This design may miss by another amount.", "this_stack": {"electron_barrier_ev": 0.998, "hole_barrier_ev": 3.619, "r2scan_gap_at_one_k_point_ev": 1.257}, "mean_of_all_stacks": {"electron_barrier_ev": 0.849, "hole_barrier_ev": 3.768, "percent_with_a_gap": 90.0}, "partly_crystallised": false, "strongest_bragg_peak_of_the_cations": 0.27, "mean_atom_of_the_channel_faces": {"bonds_to_insulator_anions": 2.062, "bonds_to_insulator_cations": 0.0, "bonds_along_the_face": 0.0, "share_with_under_four_bonds": 0.0}, "largest_force_left_ev_angstrom": 0.074, "quench_ps": 13.8, "structure_from_learned_potential": {"lattice_angstrom": [[10.88, 0.0, 0.0], [0.0, 10.88, 0.0], [0.0, 0.0, 31.697]], "sites_fractional": [["Si", 0.023, 0.0236, 0.4317], ["Si", 0.2179, 0.2333, 0.422], ["Si", 0.9853, 0.4879, 0.4333], ["Si", 0.2795, 0.783, 0.4284], ["Si", 0.4862, 0.9847, 0.4289], ["Si", 0.7781, 0.2791, 0.4333], ["Si", 0.5255, 0.5276, 0.4308], ["Si", 0.7231, 0.7353, 0.4241], ["Si", 0.1154, 0.3822, 0.3839], ["Si", 0.3745, 0.1254, 0.3865], ["Si", 0.1296, 0.8828, 0.3873], ["Si", 0.3783, 0.629, 0.3877], ["Si", 0.6306, 0.3795, 0.3894], ["Si", 0.8749, 0.1277, 0.3892], ["Si", 0.6187, 0.8775, 0.383], ["Si", 0.8768, 0.6258, 0.3881], ["Si", 0.9955, 0.2494, 0.3428], ["Si", 0.2516, 0.0027, 0.3424], ["Si", 0.0026, 0.7526, 0.3453], ["Si", 0.2518, 0.5033, 0.3443], ["Si", 0.5032, 0.2532, 0.3455], ["Si", 0.7518, 0.0031, 0.3442], ["Si", 0.4977, 0.7488, 0.3417], ["Si", 0.7526, 0.5011, 0.3439], ["Si", 0.125, 0.125, 0.3003], ["Si", 0.375, 0.375, 0.3003], ["Si", 0.125, 0.625, 0.3003], ["Si", 0.375, 0.875, 0.3003], ["Si", 0.625, 0.125, 0.3003], ["Si", 0.875, 0.375, 0.3003], ["Si", 0.625, 0.625, 0.3003], ["Si", 0.875, 0.875, 0.3003], ["Si", 0.0, 0.0, 0.2574], ["Si", 0.25, 0.25, 0.2574], ["Si", 0.0, 0.5, 0.2574], ["Si", 0.25, 0.75, 0.2574], ["Si", 0.5, 0.0, 0.2574], ["Si", 0.75, 0.25, 0.2574], ["Si", 0.5, 0.5, 0.2574], ["Si", 0.75, 0.75, 0.2574], ["Si", 0.125, 0.375, 0.2145], ["Si", 0.375, 0.125, 0.2145], ["Si", 0.125, 0.875, 0.2145], ["Si", 0.375, 0.625, 0.2145], ["Si", 0.625, 0.375, 0.2145], ["Si", 0.875, 0.125, 0.2145], ["Si", 0.625, 0.875, 0.2145], ["Si", 0.875, 0.625, 0.2145], ["Si", 0.0, 0.25, 0.1716], ["Si", 0.25, 0.0, 0.1716], ["Si", 0.0, 0.75, 0.1716], ["Si", 0.25, 0.5, 0.1716], ["Si", 0.5, 0.25, 0.1716], ["Si", 0.75, 0.0, 0.1716], ["Si", 0.5, 0.75, 0.1716], ["Si", 0.75, 0.5, 0.1716], ["Si", 0.125, 0.125, 0.1287], ["Si", 0.375, 0.375, 0.1287], ["Si", 0.125, 0.625, 0.1287], ["Si", 0.375, 0.875, 0.1287], ["Si", 0.625, 0.125, 0.1287], ["Si", 0.875, 0.375, 0.1287], ["Si", 0.625, 0.625, 0.1287], ["Si", 0.875, 0.875, 0.1287], ["Si", 0.9981, 0.0015, 0.087], ["Si", 0.2481, 0.2525, 0.0847], ["Si", 0.005, 0.4957, 0.0885], ["Si", 0.256, 0.7422, 0.0891], ["Si", 0.4969, 0.0003, 0.0844], ["Si", 0.7542, 0.2506, 0.0846], ["Si", 0.5051, 0.4978, 0.0834], ["Si", 0.7489, 0.7475, 0.0846], ["Si", 0.1154, 0.371, 0.0431], ["Si", 0.3682, 0.1275, 0.0404], ["Si", 0.126, 0.8664, 0.0513], ["Si", 0.3714, 0.6212, 0.0429], ["Si", 0.638, 0.3792, 0.0385], ["Si", 0.8858, 0.1288, 0.0418], ["Si", 0.6191, 0.8678, 0.0412], ["Si", 0.8848, 0.619, 0.0462], ["Si", 0.9904, 0.2555, 0.9867], ["Si", 0.2444, 0.9758, 0.0055], ["Si", 0.0292, 0.7283, 0.0062], ["Si", 0.2231, 0.5161, 0.0021], ["Si", 0.5308, 0.2235, 0.0019], ["Si", 0.7358, 0.0128, 0.0043], ["Si", 0.4569, 0.774, 0.9998], ["Si", 0.8007, 0.4819, 0.9974], ["O", 0.7323, 0.8179, 0.5536], ["O", 0.8898, 0.8136, 0.6793], ["O", 0.4163, 0.2092, 0.7651], ["Ta", 0.2511, 0.3126, 0.9235], ["O", 0.2488, 0.3554, 0.723], ["O", 0.5698, 0.7086, 0.7877], ["O", 0.4245, 0.2106, 0.609], ["Ta", 0.98, 0.9854, 0.9386], ["O", 0.0714, 0.01, 0.8877], ["Ta", 0.5834, 0.8605, 0.5847], ["O", 0.9816, 0.7656, 0.5216], ["O", 0.7857, 0.9576, 0.9584], ["Ta", 0.1492, 0.6374, 0.725], ["Ta", 0.6186, 0.1401, 0.5169], ["O", 0.2798, 0.4542, 0.9592], ["O", 0.5231, 0.1743, 0.8421], ["O", 0.4917, 0.4778, 0.7569], ["Ta", 0.2435, 0.009, 0.8795], ["O", 0.1061, 0.3236, 0.6022], ["Ta", 0.9327, 0.4476, 0.7593], ["O", 0.2936, 0.4755, 0.6102], ["O", 0.5476, 0.9327, 0.9139], ["O", 0.9462, 0.5019, 0.6382], ["Sr", 0.6648, 0.5707, 0.8419], ["O", 0.7486, 0.365, 0.646], ["Ta", 0.2544, 0.8664, 0.5999], ["O", 0.7445, 0.646, 0.6446], ["O", 0.4752, 0.7189, 0.9523], ["O", 0.6285, 0.6324, 0.443], ["O", 0.0919, 0.7999, 0.7267], ["O", 0.6524, 0.8747, 0.6391], ["O", 0.9203, 0.6294, 0.8867], ["O", 0.9673, 0.7984, 0.9636], ["Ta", 0.4178, 0.3432, 0.729], ["O", 0.6842, 0.6209, 0.7163], ["O", 0.774, 0.813, 0.4644], ["O", 0.0962, 0.0621, 0.7224], ["O", 0.2664, 0.5277, 0.5194], ["O", 0.2657, 0.8441, 0.9039], ["O", 0.8769, 0.8939, 0.8951], ["O", 0.266, 0.28, 0.5462], ["O", 0.9041, 0.0477, 0.6723], ["O", 0.3945, 0.3351, 0.8874], ["O", 0.7587, 0.8689, 0.7424], ["O", 0.1311, 0.2583, 0.9671], ["O", 0.7798, 0.5889, 0.9606], ["Ta", 0.1099, 0.4883, 0.6175], ["Ta", 0.0227, 0.9252, 0.6884], ["O", 0.8939, 0.3735, 0.9794], ["O", 0.4576, 0.6751, 0.864], ["O", 0.2483, 0.1019, 0.8269], ["O", 0.119, 0.1381, 0.4449], ["O", 0.4841, 0.2515, 0.5101], ["Sr", 0.0767, 0.531, 0.8485], ["O", 0.9793, 0.2794, 0.6789], ["O", 0.6794, 0.9288, 0.8314], ["O", 0.3841, 0.8821, 0.4447], ["O", 0.8919, 0.374, 0.4476], ["O", 0.9455, 0.5745, 0.7156], ["O", 0.2094, 0.7292, 0.4689], ["O", 0.6521, 0.24, 0.5675], ["Ta", 0.7031, 0.9595, 0.8913], ["Ta", 0.6238, 0.8685, 0.7769], ["O", 0.0345, 0.3063, 0.7602], ["O", 0.0396, 0.5451, 0.4767], ["Ta", 0.8101, 0.5088, 0.6751], ["O", 0.0815, 0.5837, 0.5707], ["O", 0.1249, 0.898, 0.6439], ["O", 0.7386, 0.2312, 0.4799], ["O", 0.9729, 0.9816, 0.4775], ["Ta", 0.1138, 0.2305, 0.7099], ["O", 0.3559, 0.8842, 0.9904], ["O", 0.5652, 0.0028, 0.5503], ["O", 0.4166, 0.9153, 0.6027], ["O", 0.5618, 0.0469, 0.4668], ["O", 0.4736, 0.4742, 0.4744], ["O", 0.8999, 0.1776, 0.5938], ["O", 0.2179, 0.1988, 0.6621], ["O", 0.127, 0.6272, 0.987], ["O", 0.6305, 0.1144, 0.9945], ["O", 0.3996, 0.9451, 0.8505], ["Ta", 0.3529, 0.3777, 0.5062], ["O", 0.5019, 0.3123, 0.6812], ["O", 0.8749, 0.4902, 0.8113], ["O", 0.1321, 0.9906, 0.9699], ["O", 0.6753, 0.1493, 0.6459], ["O", 0.4685, 0.5864, 0.6749], ["Ta", 0.5805, 0.2829, 0.6198], ["O", 0.5008, 0.2651, 0.9539], ["Ta", 0.7202, 0.779, 0.6842], ["Ta", 0.4988, 0.6442, 0.7306], ["O", 0.2997, 0.7169, 0.6266], ["O", 0.9394, 0.1469, 0.9505], ["O", 0.1388, 0.3587, 0.8864], ["O", 0.2137, 0.7912, 0.5499], ["O", 0.5373, 0.4511, 0.6055], ["Ta", 0.8446, 0.1928, 0.6459], ["O", 0.55, 0.81, 0.7152], ["O", 0.3209, 0.6643, 0.7376], ["O", 0.2684, 0.3185, 0.4605], ["O", 0.6915, 0.7528, 0.8955], ["O", 0.6887, 0.1279, 0.8975], ["Ta", 0.4253, 0.5842, 0.6175], ["O", 0.7907, 0.0383, 0.5243], ["O", 0.5113, 0.7003, 0.5815], ["O", 0.2088, 0.0498, 0.5868], ["O", 0.2941, 0.1278, 0.916], ["O", 0.6485, 0.3937, 0.8861], ["O", 0.7949, 0.4023, 0.7274], ["Sr", 0.9495, 0.1935, 0.5206], ["Ta", 0.5549, 0.2643, 0.8954], ["Ta", 0.8483, 0.8754, 0.5122], ["O", 0.1576, 0.5564, 0.6738], ["Ta", 0.1305, 0.6546, 0.5162], ["O", 0.496, 0.9832, 0.7701], ["Ta", 0.4167, 0.0869, 0.8096], ["Ta", 0.2512, 0.2072, 0.6017], ["O", 0.102, 0.5497, 0.7732], ["Ta", 0.4357, 0.7979, 0.8997], ["Ta", 0.8366, 0.7173, 0.9235]]}, "structure_after_r2scan": {"lattice_angstrom": [[10.88, 0.0, 0.0], [0.0, 10.88, 0.0], [0.0, 0.0, 31.697]], "sites_fractional": [["Si", 0.0243, 0.021, 0.4285], ["Si", 0.2189, 0.2308, 0.4207], ["Si", 0.9843, 0.4845, 0.4319], ["Si", 0.2783, 0.7806, 0.4267], ["Si", 0.484, 0.9812, 0.4283], ["Si", 0.7762, 0.2778, 0.4301], ["Si", 0.525, 0.5248, 0.4299], ["Si", 0.7226, 0.7318, 0.4239], ["Si", 0.1171, 0.3817, 0.3836], ["Si", 0.3759, 0.1242, 0.3863], ["Si", 0.13, 0.88, 0.3857], ["Si", 0.3779, 0.6266, 0.3875], ["Si", 0.6291, 0.3796, 0.388], ["Si", 0.8742, 0.1259, 0.3879], ["Si", 0.6196, 0.8764, 0.3834], ["Si", 0.8767, 0.6248, 0.388], ["Si", 0.9962, 0.2493, 0.3424], ["Si", 0.2522, 0.0024, 0.3419], ["Si", 0.0016, 0.751, 0.3445], ["Si", 0.2519, 0.5029, 0.3436], ["Si", 0.5026, 0.2523, 0.3446], ["Si", 0.7508, 0.0016, 0.3435], ["Si", 0.4978, 0.7482, 0.3418], ["Si", 0.7527, 0.5013, 0.3432], ["Si", 0.125, 0.125, 0.3003], ["Si", 0.375, 0.375, 0.3003], ["Si", 0.125, 0.625, 0.3003], ["Si", 0.375, 0.875, 0.3003], ["Si", 0.625, 0.125, 0.3003], ["Si", 0.875, 0.375, 0.3003], ["Si", 0.625, 0.625, 0.3003], ["Si", 0.875, 0.875, 0.3003], ["Si", 0.0, 0.0, 0.2574], ["Si", 0.25, 0.25, 0.2574], ["Si", 0.0, 0.5, 0.2574], ["Si", 0.25, 0.75, 0.2574], ["Si", 0.5, 0.0, 0.2574], ["Si", 0.75, 0.25, 0.2574], ["Si", 0.5, 0.5, 0.2574], ["Si", 0.75, 0.75, 0.2574], ["Si", 0.125, 0.375, 0.2145], ["Si", 0.375, 0.125, 0.2145], ["Si", 0.125, 0.875, 0.2145], ["Si", 0.375, 0.625, 0.2145], ["Si", 0.625, 0.375, 0.2145], ["Si", 0.875, 0.125, 0.2145], ["Si", 0.625, 0.875, 0.2145], ["Si", 0.875, 0.625, 0.2145], ["Si", 0.0, 0.25, 0.1716], ["Si", 0.25, 0.0, 0.1716], ["Si", 0.0, 0.75, 0.1716], ["Si", 0.25, 0.5, 0.1716], ["Si", 0.5, 0.25, 0.1716], ["Si", 0.75, 0.0, 0.1716], ["Si", 0.5, 0.75, 0.1716], ["Si", 0.75, 0.5, 0.1716], ["Si", 0.125, 0.125, 0.1287], ["Si", 0.375, 0.375, 0.1287], ["Si", 0.125, 0.625, 0.1287], ["Si", 0.375, 0.875, 0.1287], ["Si", 0.625, 0.125, 0.1287], ["Si", 0.875, 0.375, 0.1287], ["Si", 0.625, 0.625, 0.1287], ["Si", 0.875, 0.875, 0.1287], ["Si", 0.9973, 0.0016, 0.0871], ["Si", 0.2479, 0.2529, 0.0845], ["Si", 0.0055, 0.4958, 0.0885], ["Si", 0.2552, 0.7427, 0.0892], ["Si", 0.4956, 0.0002, 0.0839], ["Si", 0.7534, 0.2498, 0.0844], ["Si", 0.5049, 0.4979, 0.0836], ["Si", 0.7475, 0.7482, 0.0846], ["Si", 0.1134, 0.3694, 0.0424], ["Si", 0.3663, 0.1275, 0.0393], ["Si", 0.1245, 0.8664, 0.0512], ["Si", 0.3693, 0.6197, 0.043], ["Si", 0.635, 0.3782, 0.0382], ["Si", 0.8833, 0.1257, 0.0412], ["Si", 0.615, 0.8653, 0.0403], ["Si", 0.8826, 0.6186, 0.0467], ["Si", 0.9896, 0.2568, 0.9893], ["Si", 0.2427, 0.9743, 0.0048], ["Si", 0.0288, 0.7258, 0.007], ["Si", 0.2213, 0.5155, 0.0026], ["Si", 0.5294, 0.2233, 0.0006], ["Si", 0.731, 0.0119, 0.0045], ["Si", 0.4513, 0.772, 0.9998], ["Si", 0.799, 0.4784, 0.9987], ["O", 0.7486, 0.8202, 0.5554], ["O", 0.8988, 0.8103, 0.6855], ["O", 0.3964, 0.1864, 0.7589], ["Ta", 0.2446, 0.317, 0.9229], ["O", 0.257, 0.3561, 0.7145], ["O", 0.5795, 0.689, 0.7887], ["O", 0.4389, 0.205, 0.6069], ["Ta", 0.9767, 0.9866, 0.9389], ["O", 0.0625, 0.0153, 0.8871], ["Ta", 0.6014, 0.8573, 0.587], ["O", 0.9894, 0.7629, 0.5204], ["O", 0.7804, 0.9575, 0.958], ["Ta", 0.1631, 0.6291, 0.7252], ["Ta", 0.6234, 0.1332, 0.5155], ["O", 0.2791, 0.4547, 0.9593], ["O", 0.5117, 0.1779, 0.8375], ["O", 0.4981, 0.4532, 0.7546], ["Ta", 0.2343, 0.0092, 0.8791], ["O", 0.1313, 0.3187, 0.6089], ["Ta", 0.9574, 0.4396, 0.7614], ["O", 0.3145, 0.4729, 0.6057], ["O", 0.5422, 0.9284, 0.9163], ["O", 0.9678, 0.4873, 0.6391], ["Sr", 0.6832, 0.5713, 0.8471], ["O", 0.7662, 0.3547, 0.6456], ["Ta", 0.2679, 0.8561, 0.5979], ["O", 0.7665, 0.6379, 0.6477], ["O", 0.4668, 0.7119, 0.9525], ["O", 0.6264, 0.6305, 0.4426], ["O", 0.1136, 0.7913, 0.7256], ["O", 0.6654, 0.864, 0.6425], ["O", 0.9067, 0.6274, 0.8859], ["O", 0.9663, 0.7977, 0.9644], ["Ta", 0.4217, 0.3235, 0.7249], ["O", 0.6973, 0.6065, 0.7181], ["O", 0.7751, 0.8052, 0.4653], ["O", 0.097, 0.0484, 0.7217], ["O", 0.2662, 0.5207, 0.5165], ["O", 0.255, 0.841, 0.9012], ["O", 0.8737, 0.8897, 0.8959], ["O", 0.2679, 0.2717, 0.5464], ["O", 0.9347, 0.0326, 0.6577], ["O", 0.3881, 0.336, 0.8852], ["O", 0.7581, 0.8621, 0.7457], ["O", 0.124, 0.2585, 0.9633], ["O", 0.7768, 0.5832, 0.961], ["Ta", 0.1332, 0.4874, 0.6173], ["Ta", 0.0374, 0.9147, 0.6858], ["O", 0.8894, 0.3714, 0.9791], ["O", 0.4602, 0.6818, 0.8639], ["O", 0.2396, 0.0903, 0.8247], ["O", 0.1177, 0.1365, 0.4427], ["O", 0.4865, 0.2451, 0.5102], ["Sr", 0.0833, 0.5526, 0.8515], ["O", 0.9923, 0.2604, 0.6783], ["O", 0.6765, 0.9129, 0.8338], ["O", 0.3811, 0.8797, 0.4438], ["O", 0.8908, 0.3702, 0.4461], ["O", 0.9694, 0.5652, 0.7158], ["O", 0.2072, 0.7254, 0.467], ["O", 0.6617, 0.2399, 0.5648], ["Ta", 0.6985, 0.9542, 0.894], ["Ta", 0.6226, 0.8549, 0.7799], ["O", 0.0564, 0.2955, 0.7593], ["O", 0.0383, 0.5395, 0.4761], ["Ta", 0.8326, 0.4969, 0.6754], ["O", 0.0894, 0.5755, 0.5701], ["O", 0.1395, 0.8741, 0.642], ["O", 0.7334, 0.2284, 0.4763], ["O", 0.977, 0.9752, 0.4744], ["Ta", 0.1275, 0.2162, 0.7087], ["O", 0.3524, 0.883, 0.9875], ["O", 0.5817, 0.0017, 0.5531], ["O", 0.4305, 0.9061, 0.6011], ["O", 0.5577, 0.0384, 0.4679], ["O", 0.4745, 0.4669, 0.4733], ["O", 0.918, 0.1923, 0.5864], ["O", 0.2364, 0.174, 0.6629], ["O", 0.125, 0.6257, 0.9863], ["O", 0.6305, 0.116, 0.9923], ["O", 0.3977, 0.9477, 0.8524], ["Ta", 0.3564, 0.3692, 0.5058], ["O", 0.5174, 0.2914, 0.6794], ["O", 0.8921, 0.4826, 0.812], ["O", 0.1322, 0.9901, 0.9683], ["O", 0.6988, 0.1367, 0.6398], ["O", 0.4821, 0.5728, 0.6755], ["Ta", 0.5971, 0.2749, 0.6184], ["O", 0.499, 0.2634, 0.9521], ["Ta", 0.7289, 0.7677, 0.6884], ["Ta", 0.5111, 0.623, 0.7326], ["O", 0.3212, 0.708, 0.6244], ["O", 0.9353, 0.1451, 0.9514], ["O", 0.1379, 0.3734, 0.8855], ["O", 0.2252, 0.78, 0.5486], ["O", 0.5579, 0.4433, 0.6061], ["Ta", 0.8658, 0.1848, 0.6391], ["O", 0.5575, 0.7909, 0.7163], ["O", 0.3352, 0.6492, 0.7392], ["O", 0.2698, 0.3098, 0.4608], ["O", 0.6879, 0.7518, 0.9007], ["O", 0.6759, 0.1222, 0.8942], ["Ta", 0.4466, 0.5785, 0.6175], ["O", 0.7953, 0.0376, 0.5202], ["O", 0.5367, 0.6941, 0.5828], ["O", 0.223, 0.0386, 0.5861], ["O", 0.2891, 0.1303, 0.9139], ["O", 0.6442, 0.3875, 0.883], ["O", 0.8217, 0.3946, 0.7277], ["Sr", 0.9492, 0.1965, 0.5119], ["Ta", 0.5452, 0.2626, 0.893], ["Ta", 0.8569, 0.8726, 0.5106], ["O", 0.1774, 0.5648, 0.6713], ["Ta", 0.1345, 0.6469, 0.5144], ["O", 0.4917, 0.9651, 0.7718], ["Ta", 0.4091, 0.0775, 0.8083], ["Ta", 0.2662, 0.1958, 0.6016], ["O", 0.1166, 0.5435, 0.7752], ["Ta", 0.428, 0.7977, 0.9011], ["Ta", 0.8353, 0.7153, 0.9263]]}, "definitions": "The barrier for holes is the channel's valence edge less the insulator's, and that for electrons is the insulator's conduction edge less the channel's. By our own rule, the glass's valence edge passes over one filled level for every 20 anions, which in oxides usually puts it 0.2 to 0.7 eV under the highest, and with nitrogen can put it further. Its conduction edge passes over up to as many empty levels that are spread over fewer than ten atoms.", "run_times": ["r²SCAN and HSE06 on the channel's crystal in our DFT code (8 atoms): 26 s on 16 vCPUs (Intel Xeon).", "melt, quench and vibrations of the glass with PET-MAD, 6 runs (97 atoms): 2,061 to 2,220 s each on 4 vCPUs (AMD EPYC).", "r²SCAN relaxation of the glass in our DFT code, 6 runs (97 atoms): 237 to 556 s each on 16 vCPUs (AMD EPYC, Intel Xeon).", "levels of the glass in our DFT code, once with HSE06 and twice with dielectric-dependent PBE0, 6 runs (97 atoms): 220 to 418 s each on 16 vCPUs (AMD EPYC, Intel Xeon).", "melt and quench of the insulator on the channel with PET-MAD, 10 runs (208 atoms): 887 to 1,554 s each on 16 vCPUs (AMD EPYC).", "r²SCAN relaxation of the stack in our DFT code, 10 runs (208 atoms): 85 to 302 s each on 16 vCPUs (AMD EPYC)."]}